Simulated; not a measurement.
{"formula": "Ba8In3Ga2", "space_group": "Cmmm", "property": "magnetic ground state among collinear orders", "method": {"name": "r²SCAN", "program": "dft", "known_error": "On metals with no moment on V to Ni or in an f shell in our tests, it told rightly whether a magnet has a net moment or is an antiferromagnet in 4 of 7, gave moments to 7 of 18 that have no magnetic order, and made weak magnets' moments several times too large. Its competing phases and elements may have used any of our builds. Put on one zero, their energies agreed within 0.13 meV per atom in nine of ten, but about one magnetic run in fifty ended in another state."}, "notes": ["The moments are spins alone, and a site's is that within a sphere whose radius is about 0.4 of its atom's shortest bond.", "A label such as Ba1 counts that element's sites, in the structure's order."], "caution": "Some of these results are doubtful; see the notes after them.", "structure": {"cell": {"a": 11.744, "b": 16.886, "c": 5.866}, "sites": [["Ba", "4i", 0, 0.1297, 0], ["Ba", "4i", 0, 0.3672, 0], ["Ba", "8q", 0.2483, 0.3692, 0.5], ["In", "2c", 0.5, 0, 0.5], ["In", "4g", 0.2565, 0, 0], ["Ga", "4j", 0, 0.25, 0.5]], "relaxed_in": "r²SCAN", "starting_structure": "a calculated one from the Alexandria database"}, "values": {"magnetic_order": "ferrimagnetic", "kind_of_order_is_decided_in_this_method": true, "net_moment_μB_per_formula_unit": 2.24, "magnetisation_T": 0.045, "site_moments_μB": {"Ba1": 0.06, "Ba2": 0.03, "Ba3": 0.04, "In1": -0.29, "In2": 0.35, "Ga": 0.3}, "spin_polarisation_at_fermi_level_percent": -20, "list_of_orders": [{"order": "the ground state's order (spins opposed in all of the In1–In2 pairs at 4.10 Å and none of the Ga–Ga pairs at 5.87 Å)", "energy_meV_per_magnetic_atom": 0}, {"order": "another order (0.3 μB on only 2/3 of the In and 0.1 μB on Ga)", "energy_meV_per_magnetic_atom": 5.1}, {"order": "spins opposed in all of the In1–In2 pairs at 4.10 Å and 1/4 of the Ga–Ga pairs at 5.87 Å (0.2 μB on In and 0.1 μB on Ga)", "energy_meV_per_magnetic_atom": 6.0}]}, "ground_state": {"method": "r²SCAN", "program": "dft", "energy_above_hull_meV_per_atom": 91}, "notes_on_the_results": {"notes": ["By their coarse meshes of k-points, the list's energies can be several meV off.", "The polarisation is averaged over about 0.1 eV, and is negative since it favours the minority spin.", "Spins are opposed in all of the In1–In2 pairs at 4.10 Å and in all of the Ga–In1 pairs at 4.22 Å. DFT often gives a metal weak moments that the real one lacks, so this one's may not be real.", "This is the lowest state found from 29 collinear starts. The list's distances and energies, per In or Ga atom, are from rougher runs with fewer k-points, on the structure relaxed from parallel spins. Some spins of a parallel start turned over by themselves, so there is no relaxed parallel state to compare with. The list leaves out the state without moments, which lies at +10.0.", "It isn't a half-metal: the majority spin has a gap of 0.13 eV, but the Fermi level lies 0.12 eV below it."]}}